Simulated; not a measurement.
{"formula": "GdY2PtAu2In3", "space_group": "Amm2", "property": "magnetic ground state among collinear orders", "method": {"name": "r²SCAN", "program": "dft", "known_error": "On compounds whose moments are Gd's in our tests, it told rightly whether a magnet has a net moment or is an antiferromagnet in 74 of 88, and gave a net moment to 14 of the 68 antiferromagnets. Its competing phases and elements may have used any of our builds. Put on one zero, their energies agreed within 0.13 meV per atom in nine of ten, but about one magnetic run in fifty ended in another state."}, "notes": ["The moments are spins alone, and a site's is that within a sphere whose radius is about 0.4 of its atom's shortest bond.", "The values with spin–orbit coupling rest on a further run, with no atom moved and the spins started along c. All the others leave it out.", "r²SCAN can choose the wrong magnetic order in a metal."], "caution": "Some of these results are doubtful; see the notes after them.", "values": {"magnetic_order": "antiferromagnetic", "kind_of_order_is_decided_in_this_method": true, "net_moment_μB_per_formula_unit": 0.0, "site_moments_μB": {"Gd": [7.11, -7.11]}, "with_spin_orbit": {"sizes_of_spin_moments_μB": {"Gd": 7.08}}, "without_it_on_the_same_k_points": {"sizes_of_spin_moments_μB": {"Gd": 7.11}}, "list_of_orders": [{"order": "the ground state's order (spins opposed in all of the Gd–Gd pairs at 3.96 Å and 2/3 at 7.69 Å)", "energy_meV_per_magnetic_atom": -7.6}, {"order": "spins opposed in none of the Gd–Gd pairs at 3.96 Å and 2/3 at 7.69 Å", "energy_meV_per_magnetic_atom": -5.1}, {"order": "spins opposed in all of the Gd–Gd pairs at 3.96 Å and none at 7.69 Å", "energy_meV_per_magnetic_atom": -2.9}, {"order": "parallel spins", "energy_meV_per_magnetic_atom": 0}]}, "structure": {"cell": {"a": 3.935, "b": 13.373, "c": 7.713}, "sites": [["Gd", "2a", 0, 0, 0], ["Y", "4d", 0, 0.201, 0.3958], ["Pt", "2a", 0, 0, 0.5957], ["Au", "4e", 0.5, 0.1677, 0.0972], ["In", "2b", 0.5, 0, 0.3415], ["In", "4e", 0.5, 0.1277, 0.7243]], "relaxed_in": "r²SCAN", "starting_structure": "a calculated one from the Open Quantum Materials Database"}, "ground_state": {"method": "r²SCAN", "program": "dft", "energy_above_hull_meV_per_atom": 0}, "notes_on_the_results": {"notes": ["By their coarse meshes of k-points, the list's energies can be several meV off.", "Spins are opposed in all of the Gd–Gd pairs at 3.94 Å. The spins form alternating (120) layers, 3.4 Å apart.", "This is the lowest state found from six collinear starts. The list's distances and energies, per Gd, are from rougher runs with fewer k-points, on the structure relaxed from parallel spins. With the two compared states relaxed and with the full k-points, this state lies 6.3 meV per Gd below parallel spins. The list leaves out further states, from +0.2 up."]}}